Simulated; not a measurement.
{"formula": "ICl2", "space_group": "P1", "property": "effective masses", "method": {"name": "r²SCAN+rVV10 without spin–orbit coupling or phonons, as the bare bands' conductivity masses, averaged over each edge's carriers at 300 K", "program": "The DFT code and BoltzTraP2 26.3.1", "known_error": "We have no test on bands as narrow as its holes', whose masses depend strongly on the functional, and whose real carriers often hop as small polarons, while in our tests the electrons' masses of 12 semiconductors were 8% off HSE06's."}, "notes": ["A carrier's mass is the harmonic mean over directions.", "The distance to the next band is the least at one k-point, among the states within 0.1 eV of the edge.", "Spin–orbit coupling on its heavy atoms can change the masses markedly.", "Coordinates of k are in the reciprocal axes of the conventional cell.", "The remaining notes are on the crystal's structure and ground state.", "The gap of a halide in r²SCAN+rVV10 is typically 25 to 35% too narrow, by our tests.", "With spin–orbit coupling a gap in r²SCAN+rVV10 is usually too narrow, so it needn't be nearer the real one than the gap without."], "caution": "The crystal's structure or ground state is in some doubt; see the notes after the results.", "values": {"electron_mass_mₑ": 1.1, "electron_masses_by_direction_mₑ": {"at 17° from the normal to the ab plane": 0.5, "at 12° from b": 2.7, "at 18° from the normal to the bc plane": 3.6}, "electron_density_of_states_mass_mₑ": 1.6, "effective_density_of_conduction_states_at_300_K_per_cm3": 5.1e+19, "conduction_bottom_at": "zone-boundary point k = (0, 0.5, 0.5)", "distance_to_the_next_conduction_band_eV": 0.46, "hole_mass_mₑ": 4.7, "hole_masses_by_direction_mₑ": {"at 14° from [1−11]": 3.0, "at 13° from a": 3.8, "at 15° from [1−1−1]": 20}, "hole_density_of_states_mass_mₑ": 8.9, "effective_density_of_valence_states_at_300_K_per_cm3": 6.6e+20, "valence_top_at": "near k = (−0.06, 0.32, 0.25)", "distance_to_the_next_valence_band_eV": 0.09}, "structure": {"cell": {"a": 4.178, "b": 6.884, "c": 7.562, "alpha": 83.87, "beta": 91.15, "gamma": 71.62}, "sites": [["I", "1a", 0, 0, 0], ["I", "1a", 0.1638, 0.7002, 0.5247], ["Cl", "1a", 0.0838, 0.2558, 0.7811], ["Cl", "1a", 0.4221, 0.7029, 0.8341], ["Cl", "1a", 0.6464, 0.2378, 0.1796], ["Cl", "1a", 0.9172, 0.6791, 0.2193]], "relaxed_in": "r²SCAN+rVV10", "starting_structure": "a calculated one from the Open Quantum Materials Database"}, "ground_state": {"method": "r²SCAN+rVV10", "program": "dft", "energy_above_hull_meV_per_atom": 22, "magnetic_order": "none"}, "notes_on_the_results": {"notes": ["The remaining notes are on the crystal's structure and ground state.", "The crystal's relaxation moved far from the starting structure.", "Learned potentials relaxed some other structures of this formula and put them higher, and DFT didn't calculate them, so one may still be lower."]}, "run_times": {"this_property": ["r²SCAN+rVV10 single point with band energies, 5 runs (6 atoms, 48 k-points): from 6 s (bands at 146 k-points) to 20 s (bands at 320 k-points) on 16 vCPUs, summing to 56 s.", "r²SCAN+rVV10 single point with band energies (6 atoms, 48 k-points, bands at 1 k-point): 9 s on 4 vCPUs (AMD EPYC).", "BoltzTraP2, band interpolation and Boltzmann transport (6 atoms, 4 bands, 684 irreducible k-points): 11 s on 4 vCPUs (Intel Xeon).", "Together these used 16 vCPU-minutes."]}}